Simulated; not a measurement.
{"material": "Imm2 Cu₂SnTe₃(010) on Fm-3m VN(100)", "family": "joints between two conductors", "design": {"substrate": "VN", "film": "Cu2SnTe3", "fit": 1}, "method": "One abrupt interface between two stoichiometric slabs in vacuum, at 0 K, with the film strained to the substrate. Indices are on the axes of each space group's standard setting. Each crystal was relaxed beforehand in r²SCAN+rVV10 in VASP. The learned potential PET-MAD ranked its faces and endings, and with D3 chose the arrangement, and but for magnetic metals and some other magnets set the film's thinning and inner displacements and each slab's far face, which DFT holds as they are. r²SCAN+rVV10 in our DFT code (PAW, 480 eV, dipole correction) relaxed up to 6 Å on each side of the interface, and the same atoms of each slab alone, for up to three pairs of endings. The values are those of the pair with the highest work of separation less the cost of its two cuts, which is the potential's less what the bare slabs gain in DFT.", "check_against_measurements": {"summary": "The works were compared with published values for 30 pairs. The 6 pairs of solid elements, whose values rest on estimated surface energies, were 0.27 J/m² off (root mean square), but the 24 of a metal on a carbide, nitride or boride, mostly measured as liquid drops and then raised by 28% (the median by which the solid metals' calculated surface energies exceed their liquids' measured surface tensions), were 1.3 J/m² too high on average, and their differences hardly beat predicting none (1.15 against 1.26 J/m²). The work functions of 41 faces, nearly all of elements, were 0.31 eV off, and 0.11 eV too low on average. Works between other compounds, and the distance, are unchecked. About a fifth of the library was added after this comparison: most of its magnets, ordered alloys and semimetals, every crystal of over 24 atoms, and those with Pr, Nd or a noble gas.", "properties": {"work of separation": {"bar": "missed, with an error in a change of 1.18 J/m², against a bar of 0.45 and 1.44 for predicting no change", "least_change_taken_as_resolved": "1.45 J/m²"}, "contact potential": {"bar": "missed, with an error in a change of 0.41 eV, against a bar of 0.30 and 0.82 for predicting no change", "least_change_taken_as_resolved": "0.45 eV"}}}, "warnings": ["VN is taken to have no magnetic order, and so has no spin here, whether or not r²SCAN would give it a moment.", "Nothing tests how far the two crystals would react in time, or whether this interface could be grown. Other faces, endings or oxygen contents can give very different values."], "caution": "Some of these results are doubtful; see the notes after them.", "substrate": {"formula": "VN", "space_group": "Fm-3m", "lattice_lengths_A": [4.099, 4.099, 4.099], "face": "(100)", "cells_in_the_ending": 1, "outer_planes_before_relaxing": "VN, VN at 2.0 Å", "on_the_relaxed_bare_face": "each element's outermost atom lies at a depth of 0.0 Å for N and 0.3 Å for V", "bare_work_function_eV": 3.75}, "film": {"formula": "Cu2SnTe3", "space_group": "Imm2", "lattice_lengths_A": [4.349, 12.919, 6.039], "face": "(010)", "cells_in_the_ending": 1, "outer_planes_before_relaxing": "CuTe, SnTe at 2.3 Å", "on_the_relaxed_bare_face": "each element's outermost atom lies at a depth of 0.0 Å for Te, 0.8 Å for Cu and 2.5 Å for Sn", "note": "The lattice lengths are the unstrained crystal's, and the bare levels the strained film's.", "bare_work_function_eV": 4.54}, "fit": "2 cells of Cu₂SnTe₃(010) on 6 of VN(100), with [001] along [011], in 50.4 Å² and 96 atoms; the film is strained by +0.0% and −4.0% in the plane and +2.3% along its normal", "values": {"work_of_separation_J_per_m2": 0.53, "shortest_distance_across_A": 2.91, "contact_potential_eV": 0.79}, "standard_errors": {}, "definitions": {"work_of_separation_J_per_m2": "The energy to part the interface into two relaxed slabs, with the film still strained.", "shortest_distance_across_A": "The shortest distance between an atom of the substrate and one of the film.", "contact_potential_eV": "The film's work function less the substrate's, on the bare faces that join."}, "search": ["the learned potential PET-MAD, with D3's dispersion, relaxed 32 placings, and has a work of separation of 0.77 J/m² for this one", "VN ends, before relaxing and in one cell of its face, in VN, VN at 2.0 Å", "Cu₂SnTe₃ ends, before relaxing and in one cell of its face, in CuTe, SnTe at 2.3 Å"], "other_endings": [], "bonding": "shortest distance across 2.91 Å (Te–V, the film's atom first); contacts within 1.17 times their covalent radii and 0.7 Å of both atoms' shortest: Te–V 4.0 per nm² at 2.91–2.98 Å", "structure": {"cell_A": [[5.797, 0.0, 0.0], [0.0, 8.696, 0.0], [0.0, 0.0, 38.4]], "symbols": "V N V N V N V N V N V N V N V N V N V N V N V N V N V N V N V N V N V N V N V N V N V N V N V N V N V N V N V N V N V N V N V N V N V N V N V N Te Cu Sn Te Cu Te Te Cu Sn Te Cu Te Te Cu Sn Te Cu Te Te Cu Sn Te Cu Te", "substrate_atoms": 72, "positions_from_the_learned_potential_A": [[1.45, 1.45, 7.13], [0.0, 2.9, 6.88], [0.0, 8.69, 8.93], [1.45, 1.45, 9.04], [1.45, 1.45, 11.08], [0.0, 0.0, 11.08], [0.16, 8.62, 13.02], [1.63, 1.4, 13.1], [1.59, 1.3, 15.21], [0.11, 8.66, 15.1], [0.06, 8.67, 17.04], [1.61, 1.41, 17.12], [1.45, 4.35, 7.13], [0.0, 5.8, 6.88], [0.0, 2.9, 8.93], [1.45, 4.35, 9.04], [1.45, 4.35, 11.08], [-0.0, 2.9, 11.08], [0.3, 2.88, 13.0], [1.58, 4.36, 13.15], [1.47, 4.34, 15.3], [0.2, 2.86, 15.13], [0.05, 2.86, 17.15], [1.62, 4.33, 17.21], [1.45, 7.25, 7.13], [0.0, 0.0, 6.88], [0.0, 5.79, 8.93], [1.45, 7.24, 9.04], [1.45, 7.25, 11.08], [-0.0, 5.8, 11.08], [0.22, 5.87, 13.01], [1.66, 7.25, 13.11], [1.65, 7.36, 15.22], [0.17, 5.83, 15.15], [0.05, 5.8, 17.16], [1.61, 7.25, 17.13], [4.35, 1.45, 7.13], [2.9, 2.9, 6.88], [2.9, 8.69, 8.93], [4.35, 1.45, 9.04], [4.35, 1.45, 11.08], [2.9, -0.0, 11.08], [3.24, 8.69, 12.98], [4.53, 1.48, 13.13], [4.55, 1.53, 15.27], [3.12, 0.02, 15.1], [3.14, 8.66, 17.05], [4.47, 1.43, 17.33], [4.35, 4.35, 7.13], [2.9, 5.8, 6.88], [2.9, 2.9, 8.93], [4.35, 4.35, 9.04], [4.35, 4.35, 11.08], [2.9, 2.9, 11.08], [3.06, 2.97, 13.03], [4.55, 4.33, 13.17], [4.57, 4.32, 15.31], [3.03, 2.9, 15.15], [3.15, 2.94, 17.07], [4.52, 4.33, 17.42], [4.35, 7.25, 7.13], [2.9, 0.0, 6.88], [2.9, 5.79, 8.93], [4.35, 7.24, 9.04], [4.35, 7.25, 11.08], [2.9, 5.8, 11.08], [3.07, 5.65, 13.01], [4.49, 7.18, 13.15], [4.46, 7.18, 15.29], [3.03, 5.75, 15.15], [3.15, 5.72, 17.08], [4.48, 7.22, 17.35], [3.82, 4.31, 31.52], [4.86, 2.13, 30.8], [2.63, 4.31, 29.05], [0.8, 6.48, 28.98], [5.34, 6.48, 26.75], [4.04, 4.3, 26.64], [1.12, 6.51, 24.73], [2.37, 4.3, 24.73], [5.49, 2.14, 22.36], [3.69, 4.31, 22.52], [2.24, 4.3, 20.51], [1.01, 2.21, 19.88], [3.82, 8.65, 31.52], [4.86, 6.48, 30.8], [2.63, 8.65, 29.05], [0.8, 2.13, 28.98], [5.34, 2.13, 26.75], [4.04, 8.65, 26.64], [1.12, 2.1, 24.73], [2.48, 8.65, 24.63], [5.49, 6.47, 22.36], [3.65, 8.66, 22.33], [2.04, 8.66, 20.36], [1.02, 6.4, 19.88]], "relaxed_positions_A": [[1.45, 1.45, 7.13], [0.0, 2.9, 6.88], [0.0, 8.69, 8.93], [1.45, 1.45, 9.04], [1.45, 1.45, 11.08], [0.0, 0.0, 11.08], [-0.04, 8.65, 13.08], [1.5, 1.4, 13.09], [1.48, 1.36, 15.16], [-0.05, 8.68, 15.15], [-0.05, 8.74, 17.06], [1.45, 1.41, 17.14], [1.45, 4.35, 7.13], [0.0, 5.8, 6.88], [0.0, 2.9, 8.93], [1.45, 4.35, 9.04], [1.45, 4.35, 11.08], [0.0, 2.9, 11.08], [0.1, 2.87, 13.04], [1.36, 4.38, 13.13], [1.31, 4.35, 15.27], [0.02, 2.85, 15.17], [-0.14, 2.88, 17.17], [1.41, 4.37, 17.19], [1.45, 7.25, 7.13], [0.0, 0.0, 6.88], [0.0, 5.79, 8.93], [1.45, 7.24, 9.04], [1.45, 7.25, 11.08], [0.0, 5.8, 11.08], [-0.07, 5.93, 13.03], [1.48, 7.26, 13.1], [1.49, 7.32, 15.15], [-0.02, 5.86, 15.18], [-0.15, 5.81, 17.17], [1.46, 7.28, 17.14], [4.35, 1.45, 7.13], [2.9, 2.9, 6.88], [2.9, 8.69, 8.93], [4.35, 1.45, 9.04], [4.35, 1.45, 11.08], [2.9, 0.0, 11.08], [3.08, 8.71, 13.01], [4.37, 1.51, 13.15], [4.35, 1.53, 15.32], [2.96, 0.02, 15.16], [3.01, 8.68, 17.1], [4.31, 1.44, 17.43], [4.35, 4.35, 7.13], [2.9, 5.8, 6.88], [2.9, 2.9, 8.93], [4.35, 4.35, 9.04], [4.35, 4.35, 11.08], [2.9, 2.9, 11.08], [2.84, 3.0, 13.06], [4.38, 4.34, 13.16], [4.44, 4.34, 15.33], [2.89, 2.94, 15.18], [2.94, 2.89, 17.11], [4.29, 4.35, 17.44], [4.35, 7.25, 7.13], [2.9, 0.0, 6.88], [2.9, 5.79, 8.93], [4.35, 7.24, 9.04], [4.35, 7.25, 11.08], [2.9, 5.8, 11.08], [2.84, 5.63, 13.05], [4.29, 7.21, 13.16], [4.26, 7.18, 15.33], [2.88, 5.73, 15.17], [2.95, 5.83, 17.09], [4.35, 7.27, 17.41], [3.51, 4.4, 31.64], [4.55, 2.22, 30.93], [2.31, 4.4, 29.17], [0.48, 6.58, 29.1], [5.02, 6.57, 26.87], [3.72, 4.4, 26.76], [0.8, 6.6, 24.86], [2.02, 4.4, 24.87], [5.27, 2.18, 22.36], [3.45, 4.38, 22.72], [1.98, 4.46, 20.75], [0.94, 2.4, 19.84], [3.51, 8.75, 31.64], [4.55, 6.57, 30.93], [2.31, 8.75, 29.17], [0.48, 2.23, 29.1], [5.02, 2.22, 26.87], [3.72, 8.75, 26.76], [0.79, 2.2, 24.86], [2.13, 8.75, 24.77], [5.19, 6.59, 22.43], [3.28, 8.75, 22.48], [1.7, 8.77, 20.46], [0.79, 6.47, 19.92]], "largest_force_eV_per_A": 0.07}, "notes_on_the_results": {"warnings": ["Cu₂SnTe₃ has few states at its Fermi level, which its faces, strain or doping can therefore move, and it's calculated without spin–orbit coupling."]}, "run_times": ["structure search with the learned potential PET-MAD and D3 (96 atoms): 267 s on 16 vCPUs (AMD EPYC).", "r²SCAN+rVV10 relaxation of a slab in our DFT code, 4 runs (24 to 96 atoms): 26 to 612 s each on 16 vCPUs (AMD EPYC).", "r²SCAN+rVV10 single point of a slab in our DFT code (96 atoms): 210 s on 60 vCPUs (Intel Xeon).", "r²SCAN+rVV10 single point of a slab in our DFT code, 2 runs (24 to 72 atoms): 49 to 211 s each on 16 vCPUs (AMD EPYC)."]}